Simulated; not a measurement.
{"material": "amorphous SiO₂/largely crystalline HfO₂ with an oxide layer of 75% Y and 25% B", "family": "dipole layers between amorphous silica and largely crystalline hafnia", "design": {"dopant": "Y", "codopant": "B", "share": 25}, "added_cations_1e14_per_cm2": {"B": 1.81, "Y": 5.44}, "method": "Learned potentials made this structure. NEP89 quenched the two films, and PET-MAD relaxed them, and then, with every mass set to 25 u, melted the middle of the stack at 5000 K, held it at 3200 K for 4.5 ps, cooled it to 1400 K in 9 ps and then to 100 K, and relaxed it. r²SCAN at 500 eV (PAW, Γ point, dipole correction) then relaxed it for up to 12 steps, towards 0.12 eV/Å. Atoms tagged 0 stayed where the potentials put them, and those tagged 2 moved as one body. The undoped stacks' and crystalline oxides' values were calculated beforehand in the DFT code, with the same PAW files. A threshold shift is the vacuum step of a blank, which is the same stack with a layer of HfO₂, less this stack's.", "check_against_measurements": "This method missed its check: for six elements, differences between mean shifts were 0.32 V off, where 0.25 was allowed and predicting no change gives 0.44. That supports a large change's direction, and not its size. The other quantities are unchecked. No measured shift was compared for B. Measured with Y alone, in other stacks: −0.14 V for 0.1 nm of its oxide, and −0.22 V for 0.7 nm (Zheng et al., IEEE Transactions on Electron Devices, 2022).", "limits": "There is no silicon channel, gate metal or fixed charge, and the layer was put at the interface by hand. The potentials have no explicit long-range electrostatics. PET-MAD's energies favour large dipoles more than r²SCAN's do, so it probably exaggerates differences between layers. The slab's free faces can set its gap. The melt's height is fixed by an assumed volume for each oxide, which the added thickness mostly repeats.", "note": "This is one small glass. Its step scatters from glass to glass by 0.6 to 1.2 V, depending on the layer, so only the mean of many is a prediction. A state's shares are as the DFT code divides it among the atoms, and another division would give other shares.", "zero_of_the_shifts": "The blank only adds HfO₂ to HfO₂, which should shift nothing, yet its vacuum step lies 0.26 ± 0.05 V from that of the stack with no layer, for an unknown cause. So the zero of these shifts is unsure by about that much, and those from the blank were mostly more negative than the measured ones.", "threshold_shift_of_all_cells_V": {"mean": -0.289, "standard_error": 0.069, "cells": 127, "mean_from_the_stack_with_no_layer": -0.021}, "r2SCAN": {"vacuum_step_hafnia_less_silica_eV": -1.368, "slab_gap_eV": 4.025, "highest_filled_state_shares": {"O": 0.96, "Si": 0.02, "Hf": 0.01, "B": 0.0, "Y": 0.01}, "lowest_empty_state_shares": {"O": 0.4, "Si": 0.0, "Hf": 0.6, "B": 0.0, "Y": 0.0}, "threshold_shift_V": -0.24, "largest_force_left_eV_per_angstrom": 0.087, "dopants": {"B": {"effective_coordination_number": 2.99, "oxygen_bond_angstrom": 1.372, "share_of_its_oxygens_on_Si": 0.5, "share_of_its_oxygens_on_Hf": 0.33}, "Y": {"effective_coordination_number": 5.41, "oxygen_bond_angstrom": 2.268, "share_of_its_oxygens_on_Si": 0.54, "share_of_its_oxygens_on_Hf": 0.5}}, "Si_O_Si_bridges": 39, "oxygens_on_one_Si": 18, "O_O_bonds": 0}, "structure_from_the_learned_potentials": {"cell_angstrom": [10.5, 10.5, 29.0], "elements": "O O O Si O Si O Si O O O Si Si O Si O Si O O Si O O O Si Si O O O Si Si O Si O Si O Si O Si O Si O O Si O Si O O O O Si O O O O O O O O O O Si O Si O Si O O O O O Si O Hf Hf O Hf O O O O O O Hf O Hf Hf O Hf O Hf O O O O O Hf Hf Hf O O Hf O Hf O O O O Hf Hf O O O Hf O O O Hf O O Hf O O O Hf O O O O O O Hf O Hf O O O Hf O O Hf O O Hf O B Y O Y O O O B Y O O Y O O O O O Y Y O", "tags": "11101001101000111110100100000011100101010110010010110101001111001000111022211212212212111122111211121212112121212212112221222121211121221212122111111111111111111111", "positions_angstrom": [[2.926, 5.638, 9.958], [5.038, 3.782, 10.044], [4.512, 0.198, 9.83], [3.048, 6.274, 8.47], [5.918, 6.12, 10.043], [3.704, 4.766, 6.005], [3.866, 1.414, 7.515], [6.833, 1.58, 14.946], [6.027, 8.044, 12.263], [5.513, 8.206, 5.39], [1.487, 6.09, 18.207], [8.765, 9.824, 6.323], [5.03, 0.634, 8.332], [2.208, 0.648, 5.566], [3.364, 10.117, 10.849], [6.705, 4.47, 12.039], [5.668, 7.325, 8.995], [8.192, 7.151, 11.604], [8.441, 1.503, 9.905], [8.962, 6.721, 6.514], [3.638, 4.945, 15.388], [8.94, 5.704, 7.794], [10.147, 10.12, 5.478], [3.729, 6.574, 15.266], [7.987, 1.631, 8.309], [7.657, 6.452, 5.543], [0.04, 3.918, 8.951], [5.44, 9.821, 7.441], [5.764, 9.775, 5.834], [8.961, 4.293, 8.59], [3.665, 8.696, 11.618], [7.243, 8.346, 11.156], [0.74, 1.474, 9.212], [3.611, 1.467, 5.915], [2.461, 5.691, 5.402], [4.539, 8.252, 12.889], [8.666, 0.412, 7.513], [6.358, 4.637, 10.467], [1.766, 6.825, 7.649], [0.847, 10.372, 9.108], [6.324, 6.992, 7.588], [7.883, 4.29, 9.855], [3.499, 4.208, 10.561], [6.371, 1.542, 8.382], [6.106, 6.777, 5.982], [8.288, 2.129, 14.412], [8.414, 3.063, 7.66], [5.112, 5.533, 5.579], [2.082, 9.798, 9.96], [1.471, 6.856, 6.04], [6.497, 8.503, 9.71], [10.014, 9.862, 9.908], [4.819, 0.511, 5.238], [3.576, 4.242, 12.152], [8.879, 8.308, 6.919], [9.568, 0.994, 12.181], [3.632, 4.993, 7.625], [3.628, 3.132, 5.592], [7.828, 9.822, 11.365], [0.166, 3.222, 11.382], [9.03, 0.259, 10.852], [4.38, 6.85, 13.724], [1.202, 9.896, 5.985], [1.726, 8.403, 5.505], [8.661, 5.042, 15.278], [1.096, 9.805, 7.589], [4.09, 7.516, 8.668], [7.354, 10.024, 5.506], [7.052, 4.854, 15.43], [2.461, 3.115, 9.982], [0.851, 2.93, 9.97], [10.402, 6.494, 5.772], [4.169, 9.441, 23.328], [9.426, 9.436, 23.34], [5.316, 0.688, 23.762], [5.843, 0.969, 18.092], [4.138, 4.492, 18.954], [0.39, 2.436, 21.943], [7.545, 8.75, 17.711], [5.641, 5.94, 21.943], [5.312, 4.191, 23.757], [4.469, 2.281, 17.652], [4.165, 5.938, 23.327], [8.172, 2.436, 21.757], [3.303, 2.61, 19.418], [1.507, 0.688, 22.225], [6.91, 4.186, 20.236], [0.554, 7.878, 18.582], [1.86, 0.604, 20.008], [5.685, 7.697, 18.065], [0.393, 9.438, 21.945], [8.167, 5.94, 21.756], [2.011, 9.357, 17.933], [0.793, 0.51, 16.243], [6.984, 2.747, 18.066], [1.502, 7.687, 22.221], [2.908, 5.895, 19.642], [3.35, 9.564, 19.561], [6.856, 7.748, 20.082], [2.876, 0.693, 23.7], [8.487, 8.547, 15.854], [0.069, 7.683, 23.755], [1.221, 9.128, 15.57], [5.312, 7.689, 23.758], [4.923, 9.598, 18.084], [7.295, 0.621, 19.775], [8.13, 0.689, 23.718], [8.245, 9.24, 19.602], [4.166, 2.438, 23.33], [9.359, 7.361, 19.502], [2.915, 5.935, 21.738], [9.297, 4.448, 19.388], [1.503, 4.186, 22.222], [2.921, 9.449, 21.74], [5.594, 2.645, 14.988], [5.647, 9.441, 21.948], [8.206, 2.674, 19.575], [1.699, 10.045, 13.748], [2.872, 4.19, 23.696], [9.424, 2.434, 23.339], [0.387, 5.935, 21.939], [1.806, 7.818, 20.167], [8.127, 7.689, 23.713], [6.757, 4.189, 22.239], [0.069, 4.185, 23.757], [4.184, 7.531, 19.396], [2.919, 2.436, 21.739], [4.652, 9.433, 13.991], [2.873, 7.69, 23.69], [8.616, 6.734, 15.161], [7.923, 5.863, 19.66], [6.723, 5.927, 18.083], [9.421, 5.934, 23.338], [6.425, 0.435, 13.835], [8.126, 4.188, 23.713], [8.176, 9.446, 21.757], [0.792, 0.745, 18.246], [0.073, 0.685, 23.76], [4.399, 0.858, 19.777], [6.761, 0.69, 22.242], [4.791, 6.94, 16.454], [5.646, 2.438, 21.949], [6.756, 7.689, 22.24], [1.817, 4.152, 20.109], [5.996, 9.715, 14.239], [5.575, 4.214, 16.983], [3.079, 0.686, 12.061], [0.426, 4.092, 18.039], [2.438, 7.54, 15.346], [10.38, 8.086, 16.695], [2.03, 1.855, 13.841], [2.306, 0.656, 13.22], [3.733, 3.279, 13.971], [6.803, 8.738, 14.752], [9.704, 4.444, 16.309], [8.7, 3.23, 12.187], [9.819, 2.031, 18.577], [6.882, 0.713, 16.336], [9.783, 9.533, 14.722], [8.943, 4.77, 13.675], [10.028, 9.763, 18.957], [10.286, 1.112, 14.271], [7.154, 6.276, 13.326], [1.9, 2.453, 18.023]]}, "structure_after_r2SCAN": {"cell_angstrom": [10.5, 10.5, 29.0], "elements": "O O O Si O Si O Si O O O Si Si O Si O Si O O Si O O O Si Si O O O Si Si O Si O Si O Si O Si O Si O O Si O Si O O O O Si O O O O O O O O O O Si O Si O Si O O O O O Si O Hf Hf O Hf O O O O O O Hf O Hf Hf O Hf O Hf O O O O O Hf Hf Hf O O Hf O Hf O O O O Hf Hf O O O Hf O O O Hf O O Hf O O O Hf O O O O O O Hf O Hf O O O Hf O O Hf O O Hf O B Y O Y O O O B Y O O Y O O O O O Y Y O", "tags": "11101001101000111110100100000011100101010110010010110101001111001000111022211212212212111122111211121212112121212212112221222121211121221212122111111111111111111111", "positions_angstrom": [[2.91, 5.659, 9.952], [5.066, 3.828, 10.032], [4.584, 0.178, 9.809], [3.048, 6.274, 8.47], [5.935, 6.176, 10.051], [3.704, 4.766, 6.005], [3.866, 1.414, 7.515], [7.084, 1.809, 14.746], [6.187, 8.122, 12.165], [5.513, 8.206, 5.39], [1.909, 6.427, 17.991], [8.765, 9.824, 6.323], [5.03, 0.634, 8.332], [2.208, 0.648, 5.566], [3.444, 10.153, 10.831], [6.744, 4.554, 12.038], [5.67, 7.357, 8.98], [8.313, 7.204, 11.389], [8.496, 1.547, 9.882], [8.962, 6.721, 6.514], [3.876, 5.151, 15.398], [8.94, 5.704, 7.794], [10.147, 10.12, 5.478], [4.0, 6.768, 15.222], [7.987, 1.631, 8.309], [7.657, 6.452, 5.543], [0.04, 3.918, 8.951], [5.44, 9.821, 7.441], [5.764, 9.775, 5.834], [8.961, 4.293, 8.59], [3.766, 8.761, 11.629], [7.347, 8.403, 11.013], [0.795, 1.492, 9.185], [3.611, 1.467, 5.915], [2.461, 5.691, 5.402], [4.74, 8.359, 12.838], [8.666, 0.412, 7.513], [6.368, 4.693, 10.472], [1.766, 6.825, 7.649], [0.902, 10.389, 9.099], [6.324, 6.992, 7.588], [7.885, 4.31, 9.85], [3.524, 4.248, 10.541], [6.371, 1.542, 8.382], [6.106, 6.777, 5.982], [8.531, 2.336, 14.192], [8.414, 3.063, 7.66], [5.112, 5.533, 5.579], [2.127, 9.845, 9.988], [1.471, 6.856, 6.04], [6.522, 8.56, 9.618], [10.054, 9.866, 9.846], [4.819, 0.511, 5.238], [3.621, 4.353, 12.123], [8.879, 8.308, 6.919], [9.701, 1.006, 12.084], [3.632, 4.993, 7.625], [3.628, 3.132, 5.592], [7.879, 9.885, 11.279], [0.288, 3.213, 11.384], [9.106, 0.289, 10.793], [4.627, 6.957, 13.673], [1.202, 9.896, 5.985], [1.726, 8.403, 5.505], [9.085, 5.239, 14.981], [1.096, 9.805, 7.589], [4.09, 7.516, 8.668], [7.354, 10.024, 5.506], [7.488, 5.06, 15.262], [2.519, 3.14, 9.937], [0.912, 2.944, 9.94], [10.402, 6.494, 5.772], [4.649, 9.793, 23.077], [9.906, 9.788, 23.09], [5.796, 1.04, 23.511], [6.252, 1.289, 17.916], [4.591, 4.821, 18.756], [0.87, 2.788, 21.693], [7.956, 9.094, 17.481], [6.122, 6.292, 21.692], [5.792, 4.543, 23.507], [4.894, 2.611, 17.466], [4.645, 6.289, 23.077], [8.652, 2.788, 21.506], [3.714, 2.925, 19.184], [1.987, 1.04, 21.975], [7.374, 4.548, 19.984], [0.967, 8.204, 18.392], [2.31, 0.961, 19.752], [6.104, 8.029, 17.853], [0.873, 9.79, 21.694], [8.647, 6.292, 21.506], [2.397, 9.675, 17.672], [1.087, 0.79, 16.035], [7.409, 3.054, 17.836], [1.982, 8.039, 21.971], [3.351, 6.22, 19.397], [3.771, 9.885, 19.31], [7.281, 8.096, 19.836], [3.356, 1.045, 23.45], [8.845, 8.713, 15.624], [0.549, 8.034, 23.505], [1.546, 9.387, 15.437], [5.792, 8.04, 23.508], [5.307, 9.917, 17.847], [7.734, 0.971, 19.555], [8.61, 1.04, 23.468], [8.678, 9.59, 19.357], [4.646, 2.789, 23.079], [9.79, 7.732, 19.334], [3.395, 6.286, 21.488], [9.717, 4.82, 19.016], [1.983, 4.538, 21.972], [3.401, 9.801, 21.49], [5.89, 2.914, 14.795], [6.127, 9.793, 21.698], [8.651, 3.034, 19.317], [1.967, 10.229, 13.613], [3.352, 4.541, 23.446], [9.904, 2.786, 23.089], [0.867, 6.287, 21.689], [2.267, 8.173, 19.922], [8.607, 8.041, 23.463], [7.237, 4.541, 21.988], [0.549, 4.537, 23.507], [4.628, 7.86, 19.192], [3.399, 2.788, 21.489], [4.923, 9.563, 13.903], [3.353, 8.042, 23.44], [9.03, 6.929, 14.863], [8.37, 6.218, 19.406], [7.192, 6.295, 17.817], [9.901, 6.286, 23.088], [6.617, 0.646, 13.679], [8.606, 4.539, 23.462], [8.656, 9.798, 21.507], [1.2, 1.091, 18.008], [0.553, 1.037, 23.51], [4.832, 1.174, 19.569], [7.241, 1.041, 21.992], [5.13, 7.157, 16.332], [6.126, 2.79, 21.699], [7.236, 8.041, 21.989], [2.262, 4.481, 19.859], [6.269, 9.898, 14.087], [5.996, 4.531, 16.812], [3.305, 0.833, 11.948], [0.882, 4.429, 17.72], [2.74, 7.764, 15.272], [10.705, 8.318, 16.535], [2.31, 2.034, 13.74], [2.576, 0.843, 13.112], [3.951, 3.496, 13.954], [7.13, 8.953, 14.575], [10.22, 4.645, 15.918], [8.773, 3.291, 12.059], [10.262, 2.395, 18.337], [7.182, 0.984, 16.142], [10.097, 9.765, 14.566], [9.206, 4.934, 13.374], [10.465, 10.114, 18.758], [10.56, 1.331, 14.07], [7.374, 6.393, 13.188], [2.337, 2.774, 17.75]]}, "run_times": ["melt and quench of 2 cells with the learned potential PET-MAD, 64 runs (164 atoms): 1,966 to 5,581 s each on 4 vCPUs (AMD EPYC, Intel Xeon).", "r²SCAN relaxation, 127 runs (164 atoms): 121 to 955 s each on 16 vCPUs (AMD EPYC, Intel Xeon).", "HSE06 single point, 4 runs (164 atoms): 541 to 671 s each on 16 vCPUs (AMD EPYC)."]}